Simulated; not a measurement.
{"formula": "Ba4Ir3Ag", "space_group": "Pm", "property": "relaxed structure and formation energy", "method": {"name": "r²SCAN", "program": "our DFT code", "known_error": "On alloys and other crystals with few anions or none in our tests, it missed measured formation enthalpies by 0.05 eV per atom and volumes by 1.5% on average. Its competing phases and elements may have used any of our builds. Put on one zero, their energies agreed within 0.13 meV per atom in nine of ten, but about one magnetic run in fifty ended in another state."}, "notes": ["A learned potential took the relaxation's first steps, and DFT finished it. No distortion of lower symmetry was looked for, except any that an order of spins or orbitals brings, so the crystal may be unstable against one.", "The values with spin–orbit coupling rest on a further run, with no atom moved. All the others leave it out. In our tests on six compounds, our DFT code and VASP differed by 0.01 eV per atom on average in the coupling's effect on the formation energy.", "The hull is built from a list of measured and predicted phases of these elements, in the same method. Most of those were relaxed by a learned potential and then loosely by DFT, which in a few left the potential's cell as it was.", "In our tests the cohesive energies of 22 transition metals missed by 0.4 eV per atom on average, and a compound carries its elements' errors in proportion.", "The states at the Fermi level are averaged over about 0.1 eV.", "A label such as Ba1 counts that element's sites, in the structure's order.", "The formation energy is relative to bcc Ba, fcc Ir and fcc Ag.", "Our list of phases has no other structure of this formula, so none was compared."], "structure": {"cell": {"a": 6.15, "b": 4.589, "c": 8.775, "beta": 92.75}, "sites": [["Ba", "1a", 0, 0, 0], ["Ba", "1a", 0.3122, 0, 0.5056], ["Ba", "1b", 0.509, 0.5, 0.8746], ["Ba", "1b", 0.7853, 0.5, 0.3487], ["Ir", "1a", 0.5165, 0, 0.1418], ["Ir", "1a", 0.853, 0, 0.6543], ["Ir", "1b", 0.9644, 0.5, 0.696], ["Ag", "1b", 0.2885, 0.5, 0.2119]], "relaxed_in": "r²SCAN", "before_relaxation": {"source": "a calculated one from the Open Quantum Materials Database", "space_group": "Pm", "cell": {"a": 6.261, "b": 4.604, "c": 8.861, "beta": 92.15}, "sites": [["Ba", "1a", 0, 0, 0], ["Ba", "1a", 0.302, 0, 0.5068], ["Ba", "1b", 0.5087, 0.5, 0.8746], ["Ba", "1b", 0.7788, 0.5, 0.3492], ["Ir", "1a", 0.5126, 0, 0.1438], ["Ir", "1a", 0.8441, 0, 0.6546], ["Ir", "1b", 0.9592, 0.5, 0.6968], ["Ag", "1b", 0.2825, 0.5, 0.2129]]}}, "values": {"formation_energy_eV_per_atom": -0.212, "energy_above_hull_meV_per_atom": 94, "cohesive_energy_eV_per_atom": 4.26, "band_gap_eV": 0.0, "states_at_fermi_level_per_eV_per_atom": 0.2, "unenhanced_sommerfeld_coefficient_mJ_per_K2_per_mol_of_atoms": 0.46, "density_g_per_cm3": 8.28, "volume_Å3_per_atom": 30.92, "magnetic_order": "none", "formation_energy_with_spin_orbit_eV_per_atom": -0.193, "band_gap_with_spin_orbit_eV": 0.0, "states_at_fermi_level_with_spin_orbit_per_eV_per_atom": 0.21, "dimensions_of_bonding": 3, "is_polar": true, "nearest_neighbours_Å": {"Ir–Ir": 2.42, "Ir–Ag": 2.77, "Ba–Ir": 3.12}, "neighbours": {"Ba1 and Ba4": "5 Ir at 3.12 to 3.54 Å, 2 Ag at 3.23 to 3.40 Å and 6 Ba at 3.91 to 4.15 Å", "Ba2": "5 Ir at 3.17 to 3.60 Å, 2 Ag at 3.45 Å and 6 Ba (2 at 4.00, 2 at 4.10 and 2 at 4.15 Å)", "Ba3": "6 Ir at 3.27 to 3.72 Å, 1 Ag at 3.31 Å and 6 Ba (2 at 3.91, 2 at 4.07 and 2 at 4.10 Å)", "Ir1": "2 Ag at 2.77 Å (112° apart) and 7 Ba at 3.28 to 3.49 Å", "Ir2 and Ir3": "2 Ir at 2.42 Å (143° apart) and 7 Ba at 3.12 to 3.72 Å", "Ag": "2 Ir at 2.77 Å (112° apart) and 7 Ba at 3.23 to 3.45 Å"}, "lowest_mixture_of_other_formulas": [{"formula": "Ba8Ir7", "space_group": "P-6m2", "share_of_atoms": 0.625, "formation_energy_eV_per_atom": -0.312, "structure_is_from": "our own calculations"}, {"formula": "BaAg", "space_group": "Pnma", "share_of_atoms": 0.25, "formation_energy_eV_per_atom": -0.267, "structure_is_from": "the Materials Project"}, {"formula": "BaIr2", "space_group": "P4_332", "share_of_atoms": 0.125, "formation_energy_eV_per_atom": -0.362, "structure_is_by_analogy": true}], "energy_above_that_mixture_meV_per_atom": 94}, "notes_on_the_results": {"notes": ["No lower state came from starting with parallel spins.", "It has no gap, as the valence and conduction bands overlap, by at least 0.39 eV.", "With spin–orbit coupling it has no gap, as the valence and conduction bands overlap by at least 0.34 eV. Without it there is none, as they overlap by at least 0.39 eV. The two overlaps come from different k-points, so a change in them needn't all be the coupling's."]}, "run_times": {"relaxation_and_ground_state": ["The learned potential PET-MAD, first guess at the structure, which DFT may not use (8 atoms): 13 s on 4 vCPUs (AMD EPYC).", "Our DFT code, r²SCAN single point, 4 runs (8 atoms): from 24 s (140 k-points, light settings) to 59 s (140 k-points, spin-polarised, light settings) on 4 vCPUs (Intel Xeon), summing to 2.9 min.", "Our DFT code, r²SCAN single point (8 atoms, 360 k-points): 14 s on 16 vCPUs (AMD EPYC).", "Our DFT code, r²SCAN relaxation (8 atoms, 160 k-points, 8 steps): 14 s on 16 vCPUs (AMD EPYC).", "Our DFT code, r²SCAN single point with band energies (8 atoms, 180 k-points, bands at 265 k-points): 16 s on 16 vCPUs (AMD EPYC).", "Our DFT code, r²SCAN single point with band energies, 2 runs (8 atoms, 180 k-points): 43 s (bands at 10 k-points) and 66 s (bands at 47 k-points) on 4 vCPUs (Intel Xeon).", "Our DFT code, r²SCAN single point with density of states (8 atoms, 80 k-points, 640-point k-mesh for the density of states): 10 s on 16 vCPUs (AMD EPYC).", "Our DFT code, r²SCAN+SOC single point with density of states (8 atoms, 80 k-points, 640-point k-mesh for the density of states): 40 s on 16 vCPUs (AMD EPYC).", "Our DFT code, r²SCAN+SOC single point with band energies (8 atoms, 80 k-points, bands at 16 k-points): 14 s on 16 vCPUs (AMD EPYC).", "Together these used 48 vCPU-minutes."]}}